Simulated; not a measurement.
{"formula": "Sr3NiNb2O9", "space_group": "P-3m1", "property": "relaxed structure and formation energy", "method": {"name": "r²SCAN+U (U = 2.4 eV on Ni)", "program": "dft", "known_error": "On oxides and halides with a U in our tests, it missed measured formation enthalpies by 0.03 eV per atom and volumes by 1% on average. Its competing phases and elements may have used one too. Put on one zero, their energies agreed within 0.13 meV per atom in nine of ten, but about one magnetic run in fifty ended in another state."}, "notes": ["A learned potential took the relaxation's first steps, and DFT finished it. No distortion of lower symmetry was looked for, except any that an order of spins or orbitals brings, so the crystal may be unstable against one.", "The hull is built from a list of measured and predicted phases of these elements, in the same method. Most of those were relaxed by a learned potential and then loosely by DFT, which in a few left the potential's cell as it was.", "The energies of the metals with a U, and of O₂, F₂ and Cl₂, each have a shift that is fitted to measured formation enthalpies.", "A label such as Sr1 counts that element's sites, in the structure's order.", "The formation energy is relative to fcc Sr (ferromagnetic in r²SCAN, unlike the real metal; the moments lower that metal by about 8 meV per Sr atom), Ni's fitted energy, bcc Nb and O₂'s fitted energy.", "Our list of phases has no other structure of this formula, so none was compared.", "Its gap is called direct or indirect in the zone of the magnetic cell, which is twice as large as the crystal's primitive cell and folds its bands.", "In our tests on oxides of divalent Mn or Ni, the gap in r²SCAN with a U was mostly too narrow, by up to 1.8 eV.", "r²SCAN+U can choose the wrong magnetic order, or give one to a crystal that really has none."], "structure": {"cell": {"a": 5.646, "c": 6.94}, "sites": [["Sr", "1a", 0, 0, 0], ["Sr", "2d", "1/3", "2/3", 0.3356], ["Ni", "1b", 0, 0, 0.5], ["Nb", "2d", "1/3", "2/3", 0.8194], ["O", "3e", 0.5, 0, 0], ["O", "6i", 0.1688, 0.8312, 0.6715]], "relaxed_in": "r²SCAN+U (U = 2.4 eV on Ni)", "before_relaxation": {"source": "a calculated one, made by putting other elements into a structure from the Materials Project or the Crystallography Open Database and relaxing it with the learned potential PET-OMat", "space_group": "P-3m1", "cell": {"a": 5.72, "c": 7.028}, "sites": [["Sr", "1a", 0, 0, 0], ["Sr", "2d", "1/3", "2/3", 0.3336], ["Ni", "1b", 0, 0, 0.5], ["Nb", "2d", "1/3", "2/3", 0.8187], ["O", "3e", 0.5, 0, 0], ["O", "6i", 0.1682, 0.8318, 0.6709]]}}, "values": {"formation_energy_eV_per_atom": -3.045, "energy_above_hull_meV_per_atom": 0, "band_gap_eV": 3.09, "gap_is_direct": false, "least_direct_gap_eV": 3.27, "density_g_per_cm3": 5.64, "volume_Å3_per_atom": 12.77, "magnetic_order": "antiferromagnetic", "kind_of_order_is_decided_in_this_method": true, "net_moment_μB_per_formula_unit": 0.0, "dimensions_of_bonding": 3, "is_polar": false, "nearest_neighbours_Å": {"Nb–O": 1.91, "Ni–O": 2.04, "Sr–O": 2.81}, "neighbours": {"Sr1": "12 O (6 at 2.81 and 6 at 2.82 Å) [SrO₁₂ cuboctahedron]", "Sr2": "12 O (6 at 2.82, 3 at 2.83 and 3 at 2.84 Å) [SrO₁₂ cuboctahedron]", "Ni": "6 O at 2.04 Å [NiO₆ octahedron]", "Nb": "6 O (3 at 1.91 and 3 at 2.06 Å) [NbO₆ octahedron, angles 87 to 94°]", "O1": "2 Nb at 2.06 Å (180° apart) and 4 Sr (2 at 2.82 and 2 at 2.84 Å)", "O2": "1 Nb at 1.91 Å, 1 Ni at 2.04 Å (Nb–O–Ni 177°) and 4 Sr (1 at 2.81, 2 at 2.82 and 1 at 2.83 Å)"}, "shortest_distances_of_other_pairs_Å": {"Sr–Nb": 3.36, "Sr–Ni": 3.45, "Ni–Nb": 3.94, "Sr–Sr": 3.98}, "lowest_mixture_of_other_formulas": [{"formula": "Sr5Nb4O15", "space_group": "P-3c1", "share_of_atoms": 0.533, "formation_energy_eV_per_atom": -3.308, "structure_is_from": "the Materials Project"}, {"formula": "Sr4Nb2O9", "space_group": "P6_3/m", "share_of_atoms": 0.333, "formation_energy_eV_per_atom": -3.271, "structure_is_from": "the Materials Project"}, {"formula": "NiO", "space_group": "Fm-3m", "share_of_atoms": 0.133, "formation_energy_eV_per_atom": -1.234, "structure_is_from": "the Materials Project"}], "energy_above_that_mixture_meV_per_atom": -26}, "notes_on_the_results": {"notes": ["Through its 12 O, Sr1 shares faces with 6 Sr, 2 Ni and 6 Nb, and corners with 12 Sr. Through its 12 O, Sr2 shares faces with 6 Sr, 3 Ni and 5 Nb, and corners with 12 Sr. Through its 6 O, Ni shares faces with 8 Sr, and corners with 6 Nb. Through its 6 O, Nb shares faces with 8 Sr, and corners with 3 Ni and 3 Nb (Nb–O–Nb 180°).", "Occupations of the d shells' natural orbitals, out of 1 for each spin, with U = 2.4 eV on Ni: Ni, majority 0.99 × 5 and minority 0.99 × 3, 0.14 × 2."]}, "run_times": {"relaxation_and_ground_state": ["The learned potential PET-OMat, first guess at the structure, which DFT may not use (15 atoms): 9 s on 4 vCPUs (AMD EPYC).", "r²SCAN+U single point, 8 runs: from 5 s (15 atoms, 36 k-points, light settings) to 30 s (30 atoms, 24 k-points, spin-polarised, light settings) on 4 vCPUs, summing to 2.3 min.", "r²SCAN+U single point (30 atoms, 144 k-points, spin-polarised): 25 s on 16 vCPUs (AMD EPYC).", "r²SCAN+U relaxation (15 atoms, 4×4×4 k-mesh, spin-polarised, 6 steps): 36 s on 4 vCPUs (Intel Xeon Platinum 8375C).", "r²SCAN+U single point with band energies (30 atoms, 144 k-points, bands at 68 k-points, spin-polarised): 41 s on 16 vCPUs (AMD EPYC).", "r²SCAN+U single point with band energies (30 atoms, 144 k-points, bands at 21 k-points, spin-polarised): 85 s on 4 vCPUs (AMD EPYC 9R45).", "Together these used 35 vCPU-minutes."]}}